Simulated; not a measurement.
{"formula": "Pr2O2IBr", "space_group": "P4mm", "property": "refractive index and optical absorption", "method": {"name": "r²SCAN+rVV10 by independent particles, moved to HSE06's gap, without excitons, local fields, phonons or spin–orbit coupling", "program": "our DFT code", "known_error": "We have no test with 4f electrons held in the core, and in our tests on 54 other crystals with direct gaps over 1.2 eV, it missed the refractive index measured below the gap by 3% on average."}, "notes": ["Local fields would lower the index and the absorption most for light polarised perpendicular to its layers. In our tests on four layered semiconductors, that index less the one within the layers was 0.2 to 0.6 too high, so a large birefringence may be half the real one, and a small one many times too small or of the wrong sign. If p, d or f levels of I form a band edge, spin–orbit coupling mixes them, which can brighten a weak or forbidden transition, though not one that parity forbids, and can shrink the spread between polarisations. The 4f electrons of Pr are held in the core, so every transition from or to them is missing, and the real crystal can absorb light below these onsets.", "The remaining notes are on the crystal's structure and ground state.", "Pr is calculated as trivalent, with its 4f electrons held in the core, so their moment and levels are left out. Its PAW file is pslibrary's, regenerated with an added f projector that was set by agreement with VASP.", "Pr's filled 4f level can really lie above the anions' bands, and narrow the gap greatly.", "The gap in r²SCAN+rVV10 is usually too narrow, unless a real 4f level lies inside it.", "With spin–orbit coupling a gap in r²SCAN+rVV10 is usually too narrow, so it needn't be nearer the real one than the gap without.", "The ground state's values with spin–orbit coupling are our DFT code's without it, plus the changes that VASP finds in r²SCAN, since our DFT code can't add it with our PAW files that hold 4f electrons in the core."], "caution": "Some of these results are doubtful; see the notes after them.", "values": {"refractive_index_at_long_wavelengths": 2.09, "electronic_permittivity": 4.38, "refractive_index_at_589_nm": 2.15, "refractive_index_at_589_nm_by_polarisation": {"across c": 2.18, "along c": 2.09}, "birefringence_at_long_wavelengths": 0.081, "birefringence_at_589_nm": 0.087, "abbe_number": 29, "onset_of_direct_absorption_at_1_per_μm_eV": 5.15, "onset_above_band_gap_eV": 0.27, "onset_of_direct_absorption_at_10_per_μm_eV": 5.61, "direct_absorption_at_589_nm_per_μm": 0, "efficiency_of_an_ideal_solar_cell_0.5_μm_thick_by_direct_absorption_percent": 0.0}, "structure": {"cell": {"a": 4.082, "c": 8.494}, "sites": [["Pr", "1a", 0, 0, 0], ["Pr", "1b", 0.5, 0.5, 0.281], ["O", "2c", 0.5, 0, 0.1423], ["I", "1a", 0, 0, 0.5035], ["Br", "1b", 0.5, 0.5, 0.8194]], "relaxed_in": "r²SCAN+rVV10", "starting_structure": "a calculated one from the Open Quantum Materials Database"}, "ground_state": {"method": "r²SCAN+rVV10", "program": "our DFT code", "energy_above_hull_meV_per_atom": 9, "magnetic_order_without_4f_moments": "none"}, "notes_on_the_results": {"notes": ["Every transition is moved up by 0.62 eV, which makes the least direct gap 4.89 eV, as in HSE06. That is also its band gap.", "The transition across r²SCAN+rVV10's least direct gap, at Γ, is weak: its Kane energy 2|p|²/m is 0.39 eV, as a mean over polarisations (0.59 across c and 0.00 along c). That is summed over the 2 transitions within about 0.03 eV of the lowest. The first transition at that point whose mean Kane energy is 1 eV or more lies 0.76 eV higher.", "Some polarisation reaches 1 per μm at 5.13 eV, and at 5.23 eV all of them do, a spread of 0.11 eV. By axis, it is first reached at 5.13 eV across c and 5.23 eV along c.", "Up to 12 eV, the mean ε₂, smoothed by 0.1 eV, has a peak of 8.9 at 8.4 eV.", "Spin–orbit coupling, which is left out, narrows the least direct gap by an estimated 0.31 eV, and may move the onsets by as much.", "The onsets share the error of HSE06's gap. In our tests on crystals other than halides to which it gave 4 to 6 eV, HSE06 missed 14 measured band gaps by 0.4 eV on average, nearly always too narrow, and 28 edges of absorption by as much, either way.", "The remaining notes are on the crystal's structure and ground state.", "The ground state's band edges weren't searched for again with spin–orbit coupling, so its gap with that may be too wide."]}, "run_times": {"this_property": ["Our DFT code, HSE06 single point with band energies (6 atoms, 75 k-points, bands at 5 k-points): 49 s on 16 vCPUs (Intel Xeon).", "Our DFT code, r²SCAN+rVV10 single point with independent-particle optics (6 atoms, 128 k-points, 66 bands, k·p interpolation between the k-points): 49 s on 4 vCPUs (Intel Xeon).", "Our DFT code, r²SCAN+rVV10 single point with independent-particle optics (6 atoms, 128 k-points, 1 k-point for the optics, 24 empty bands): 25 s on 4 vCPUs (Intel Xeon).", "Together these used 18 vCPU-minutes."]}}